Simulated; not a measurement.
{"title": "Selective deposition: Hf(NMe₂)₄ [tetrakis(dimethylamido)hafnium] on a layer of the inhibitor benzotriazole on bare Ru(0001)", "layer": {"each_molecule_binds_by": "benzotriazole → C₆H₅N₃*", "molecules_in_the_full_cell": 3, "molecules_per_nm2": 1.9, "note": "The layer is taken as given here, whether or not it would form and last at a process's temperature."}, "notation": "A star marks what is bound to the surface, and an inhibitor's group is written as its formula in square brackets.", "series": [{"series": "Selective deposition: Hf(NMe₂)₄ [tetrakis(dimethylamido)hafnium] on a layer of benzotriazole on each surface", "what_changes": "the surface"}, {"series": "Selective deposition: each precursor on a layer of benzotriazole on bare Ru(0001)", "what_changes": "the precursor"}, {"series": "Selective deposition: Hf(NMe₂)₄ [tetrakis(dimethylamido)hafnium] on a layer of each inhibitor on bare Ru(0001)", "what_changes": "the inhibitor"}], "method": {"slab": "The slab was cut from the bulk crystal, with 4 atomic layers. The lowest 2 are held at the bulk's places. Its pattern was then repeated in a wider cell. Learned potentials proposed the layer's packing. For this record DFT relaxed all but the 50 held atoms of the slab's 142 (Ru₁₀₀C₁₈H₁₅N₉), in a periodic cell of 13.49 by 13.49 Å at 120° (1.57 nm²) that is 27.5 Å high. Those atoms and that height are the full layer's.", "dft": "Plane-wave PAW DFT, with a cutoff of 510 eV (around which the plane waves fade out), a 2×2 mesh of k-points shifted from Γ by 0.5 and 0.5 of a step, Gaussian smearing of 0.2 eV and a dipole correction. Each gas is one molecule in a box, at the same cutoff. Structures were converged on r²SCAN+rVV10's own forces, to 0.05 eV/Å, or at worst 0.1, unless a doubt says otherwise, by our optimiser, in which a learned potential only chooses the next point. Each energy is then a single point with a search for lower electronic states, magnetic ones included. The values in optB88-vdW and rev-vdW-DF2 are such single points on r²SCAN+rVV10's structures, and not those methods' own minima or saddles.", "search": "The structures were proposed by the potential PET-MAD (PET-MAD-S 1.6, learned from r²SCAN without spin), with D3(BJ) added. For binding, the whole precursor was dropped on the layer from up to 32 starts, and the lowest were briefly annealed with the layer. A reaction's own start counts as bound too, unless the potential's way in to it has a hump that would hinder it. A lower start behind such a hump is noted, or listed as a reaction if it binds by over 1.8 eV. Each search's energies count from the lowest, in DFT, of a few forms of the layer alone, among them any lower one that it had itself made. These reactions were searched, unless a note says otherwise: the sort that is fastest on the clean face and up to two others, at the roomiest places that the layer leaves, and the likeliest of a few sorts of attack on the inhibitor. For each, the precursor was lowered into the layer from up to 32 starts, held with its bonds half made, and annealed. The lowest structures were climbed to saddles, or scanned along those bonds. Where the top was low, the precursor was also drawn back out by stages, to look for a higher point on its way in. DFT then converged the best path's top and its products, but didn't follow the path between them. A saddle has a negative curvature in DFT along the reacting bonds, and may have soft unstable motions besides. Where none was reached, the top is a structure that springs held, without the springs' energy, which can lie above or below the true saddle. Where the way in has a top too, the values are for the one whose free energy at 500 K is estimated to be higher, and each rate takes whichever is higher by its own method and temperature. A second learned potential also annealed some of the best structures, and its structure is used where DFT found that clearly lower. A lower pose or path, or another reaction altogether, may exist.", "states": "All of these are r²SCAN+rVV10's, unless a key names another method. An atom's number is its place in the cell, and a bonded neighbour is any atom within about 1.3 times the sum of the covalent radii, which at a saddle can be a mere contact. Energies count from the surface before the step, with any arriving gas far away. The dipole is the whole cell's, and is positive where its positive end is on top. The room above a site is the mean distance to the inhibitors' nearest heavy atom from points 1.5, 3 and 4.5 Å above it, each counted up to 6 Å. Positions are those of the precursor and the atoms that hold it, with the vacuum along +z.", "rates": "Rates are by transition-state theory, from each named method's energies on r²SCAN+rVV10's structures, with a value for each temperature. The spread is the range of the methods' logarithms. rev-vdW-DF2 and optB88-vdW are close kin, so their agreement shows little. Gases are ideal, with their translation, rigid rotation, symmetry number and spin. Estimated vibrations come from a rule of ours, which turns a gas's rigid motions into soft vibrations and is fitted to calculated ones, so their prefactors are only typical ones. On 919 calculated states, most of them outside that fit, it misses the free energy's thermal part by 12% on average (about 13-fold in a rate at 280 °C), and by far more with bulky ligands, so it's shifted to match a like calculated state where there is one. For a bulky precursor that is bonded or reacting on an insulator's layer, that shift instead comes from fits of ours to how tightly its structure is held, made on about 4,000 calculated states. With each face left out in turn, they miss those states' thermal part by 5% on average (about threefold in a rate at 250 °C). They're less sure in the most crowded states, and at a top that is no saddle. On a conductor's layer the same fits are used, and are less sure, since they were made on insulators. They're corrected there by half of their mean miss on the clean face, for that precursor or else for others. Every site is taken to cover 0.2 nm², to match the calculated one, to ignore its neighbours and to trap each molecule that strikes it while it's empty. Desorption follows from that by detailed balance. “At once” marks a constant over kT/h, about 10¹³ s⁻¹, where this theory fails and no spread is given. A reaction's rate is how fast an unreacted site is converted for good, if that were its only reaction. A product can fall back until its by-product leaves, or until a further step uses it up, which is assumed to take a second. Only the time that a site spends unreacted is counted, so a rate can exceed that step's. An H atom that splits off an arriving molecule on a metal is assumed not to return. The rate includes the wait for a molecule, so it can't exceed the collisions, and methods that all reach that limit may still differ on the barrier. Tunnelling, other conformers and a weakly bound molecule's free gliding are left out, so the spread isn't the whole error. These are single steps on an ideal face, and not rates of growth."}, "known_errors": ["This method's transition states missed our check against measurements: r²SCAN+rVV10 put 18 of 19, mostly of small molecules on silicon and metals, lower against the gas than experiments do, and was off by 0.38 eV on average (76% of their mean size, or 3.7 decades in a rate at 250 °C), and rev-vdW-DF2 by 0.30 eV (59%). A second check judged r²SCAN+rVV10's mean errors by pass marks that we fixed beforehand. Its measurements are mostly of small molecules, and its desorptions mostly of weakly bound ones, near 200 K. The 55 free-energy barriers to desorption from metals were 22% off, mostly too high, which passes, but is no better than guessing one value for all (rev-vdW-DF2 was 30% off, mostly too low, and misses). Without Au and Ag r²SCAN+rVV10's error is 32%, which would miss. The 31 on bare oxides and graphite were 18% off, which passes (rev-vdW-DF2 was 29% off, and misses). The 20 prefactors of desorption were 1.5 decades off, mostly too high, which only just passes, but is no better than guessing one value for all. The 16 free-energy barriers to a first reaction on metals were 26% off, mostly too low, which misses (rev-vdW-DF2 was 26% off, mostly too low, and misses). The 14 free-energy barriers to a layer's decomposition on metals were 51% off, mostly too high, which misses, and is no better than guessing one value for all (rev-vdW-DF2 was 50% off, and misses). The worst was four times too high, in a perfect layer that left its fragments no free site, and 3 more layers gave no value. The 10 chances that a precursor reacts at a collision were 4.2 decades off, too high in 8, which misses, and is no better than guessing one value for all (rev-vdW-DF2 was 4.0 decades off, too high in 8, and misses). About half of those references are our estimates from the dose that saturates a face, whereas the calculation is for its best site. The 12 chances that H₂ or CH₄ reacts at a collision with a metal were 1.6 decades off, too high in 12, which passes (rev-vdW-DF2 was 1.0 decades off, too high in 10, and passes). The 43 full layers' densities were 27% off, which misses. On metals the outcome was right for 42 of 43 molecules that react on heating, and 18 of 27 that leave whole, which misses. Another 5 of its slowest cases hadn't ended. No rate was checked for a precursor of Mo, Ru or Hf, on a native oxide, or for any precursor on a layer.", "The layer is one packing in a small periodic cell, on an ideal slab, and a missing molecule repeats in every cell. A real layer has a range of gaps, and boundaries and dirt, and can spread aside to make room. A co-reactant can also change it, as by hydrolysing a silane's remaining ligands. So these numbers don't say whether a real film grows. No barrier in a layer has been checked against a measurement.", "Forty cases on layers were searched again, from another seed and with twice the effort. In r²SCAN+rVV10, 76 bound states moved by 0.06 eV on average (5% of the binding), and three were lower by 0.2 to 0.9 eV. 126 reactions' tops moved by 0.15 eV (13% of their mean distance from the gas's level): 12 were lower by 0.2 to 1.3 eV, and 14 higher by 0.2 to 1.0. So the fastest rate at 250 °C moved over a hundredfold on 17 of 75 faces. Both searches share their potentials and their rules for sites, and can miss the same path.", "Outside the rates, energies are electronic ones, extrapolated to no smearing, with no zero-point, thermal or entropy terms and no spin–orbit coupling. They hold for this slab and coverage, and the slab's size wasn't varied for this case.", "These are calculated steps on ideal slabs, and no forecast of whether or where a film grows, even where the methods agree. A rule that we built on such steps called 22 of 50 published cases of selective deposition rightly (44%), where always saying “no selectivity” gets 25."], "on_the_full_layer": {"the_layer_alone": {"room_above_the_roomiest_site_Å": 3.6, "work_function_eV": 3.74, "dipole_e_Å": 1.2}, "binding": {"value": {"quantity": "adsorption energy of the whole precursor, which is negative where it binds", "eV": {"r²SCAN+rVV10": -1.4, "optB88-vdW": -1.3, "rev-vdW-DF2": -0.97}, "agreement": "The slab's 3 methods with dispersion agree on the sign, and span 0.43 eV, or 31% of r²SCAN+rVV10's value."}, "held_by": "bonding of its Hf to an inhibitor's N, bonding of its N to the face's Ru and hydrogen bonding of its N to an inhibitor's H", "shortest_distances_Å": {"its N to an inhibitor's H": 2.12, "its N to the face's Ru": 2.18, "its Hf to an inhibitor's N": 2.31}, "height_of_its_Hf_above_the_undisturbed_layer's_highest_heavy_atom_Å": 0.2, "bader_charge_of_the_bound_molecule_e": 0.15}, "reactions": [{"sort": "scission of one of its C–H bonds", "equation": "Hf(NMe₂)₄ → C₈H₂₃HfN₄* + H*, by C–H scission", "outcome": "DFT converged a saddle, which in the learned potential leads from the whole precursor to the products. On the way in between the inhibitors, the potential found no hump that lay above both its own top of the reaction and a level 1.1 eV under the gas.", "values": [{"quantity": "energy of the saddle, from the layer and the gas apart", "eV": {"r²SCAN+rVV10": -0.58, "optB88-vdW": -0.53, "rev-vdW-DF2": -0.31}, "agreement": "The slab's 3 methods with dispersion agree on the sign, and span 0.27 eV, or 47% of r²SCAN+rVV10's value."}, {"quantity": "barrier, from the bound precursor to the saddle", "eV": {"r²SCAN+rVV10": 0.83, "optB88-vdW": 0.77, "rev-vdW-DF2": 0.67}, "agreement": "The slab's 3 methods with dispersion span 0.16 eV, or 19% of r²SCAN+rVV10's value."}, {"quantity": "that top less the same reaction's on the clean face, each from its own reactants apart, in its own cell and at its own best site, which needn't be the same one", "eV": {"r²SCAN+rVV10": 3.0, "optB88-vdW": 2.2, "rev-vdW-DF2": 2.53}, "agreement": "The slab's 3 methods with dispersion agree on the sign, and span 0.80 eV, or 27% of r²SCAN+rVV10's value."}, {"quantity": "reaction energy with all the products on the surface, from the layer and the gas apart", "eV": {"r²SCAN+rVV10": -1.25, "optB88-vdW": -1.0, "rev-vdW-DF2": -0.85}, "agreement": "The slab's 3 methods with dispersion agree on the sign, and span 0.40 eV, or 32% of r²SCAN+rVV10's value."}], "states": [{"state": "the reaction's top", "energy_eV": -0.58, "lengths_Å": {"C146–H150": 1.58, "H150–Ru96": 1.71, "C146–Ru96": 2.44}, "height_of_its_Hf_above_the_undisturbed_layer's_highest_heavy_atom_Å": 1.2, "bonded_neighbours_Å": {"Ru96": "H150 1.71, C146 2.44, 9 Ru at 2.61 to 2.79", "C146": "H151 1.09, H152 1.10, N145 1.40, Ru96 2.44", "H150": "Ru96 1.71"}, "bader_charges_e": {"Ru96": 0.07, "C146": 0.3, "H150": -0.08}, "work_function_eV": 3.35, "dipole_e_Å": 1.54}, {"state": "the products on the surface", "energy_eV": -1.25, "lengths_Å": {"C146–H150": 2.77, "H150–Ru96": 1.87, "C146–Ru96": 2.2}, "height_of_its_Hf_above_the_undisturbed_layer's_highest_heavy_atom_Å": 1.3, "bonded_neighbours_Å": {"Ru96": "H150 1.87, C146 2.20, 9 Ru at 2.58 to 2.80", "C146": "H151 1.10, H152 1.17, N145 1.42, Ru96 2.20, Ru80 2.47", "H150": "Ru92 1.85, Ru96 1.87, Ru91 1.88"}, "bader_charges_e": {"Ru96": 0.17, "C146": 0.19, "H150": -0.26}, "work_function_eV": 3.24, "dipole_e_Å": 1.63}], "positions_Å": {"the reaction's top": "Ru96 6.81 10.14 12.37; Hf143 4.93 9.57 17.04; C144 5.77 11.96 15.29; N145 5.94 10.56 15.51; C146 6.98 9.96 14.80; H147 6.72 12.50 15.24; H148 5.26 12.17 14.30; H149 5.14 12.42 16.05; H150 6.64 8.98 13.61; H151 7.27 9.00 15.24; H152 7.88 10.59 14.69; C153 5.33 10.47 19.91; N154 5.90 10.46 18.58; C155 7.23 11.03 18.56; H156 5.27 11.49 20.32; H157 4.33 10.04 19.91; H158 5.94 9.88 20.61; H159 7.63 11.05 17.55; H160 7.93 10.45 19.18; H161 7.24 12.05 18.96; C162 2.65 11.48 17.70; N163 2.99 10.11 17.37; C164 1.85 9.23 17.54; H165 3.53 12.13 17.65; H166 2.25 11.56 18.72; H167 1.89 11.89 17.02; H168 2.10 8.22 17.23; H169 1.52 9.20 18.59; H170 1.00 9.57 16.93; C171 6.54 7.11 17.96; N172 5.39 7.59 17.21; C173 4.48 6.52 16.88; H174 7.11 6.37 17.39; H175 7.21 7.93 18.22; H176 6.23 6.62 18.90; H177 3.72 6.84 16.17; H178 5.02 5.67 16.43; H179 3.97 6.11 17.77"}}, {"sort": "scission of its Hf–NMe₂ bond", "equation": "Hf(NMe₂)₄ → Hf(NMe₂)₃* + NMe₂*", "outcome": "DFT converged a saddle. On the way in between the inhibitors, the potential found no hump that lay above both its own top of the reaction and a level 1.1 eV under the gas.", "doubts": ["Some of these results are doubtful; see the notes after them."], "values": [{"quantity": "energy of the saddle, from the layer and the gas apart", "eV": {"r²SCAN+rVV10": -0.79, "optB88-vdW": -0.76, "rev-vdW-DF2": -0.43}, "agreement": "The slab's 3 methods with dispersion agree on the sign, and span 0.36 eV, or 46% of r²SCAN+rVV10's value."}, {"quantity": "barrier, from the bound precursor to the saddle", "eV": {"r²SCAN+rVV10": 0.61, "optB88-vdW": 0.53, "rev-vdW-DF2": 0.54}, "agreement": "The slab's 3 methods with dispersion span 0.08 eV, or 13% of r²SCAN+rVV10's value."}, {"quantity": "that top less the same reaction's on the clean face, each from its own reactants apart, in its own cell and at its own best site, which needn't be the same one", "eV": {"r²SCAN+rVV10": 2.4, "optB88-vdW": 1.8, "rev-vdW-DF2": 2.12}, "agreement": "The slab's 3 methods with dispersion agree on the sign, and span 0.60 eV, or 25% of r²SCAN+rVV10's value."}, {"quantity": "reaction energy with all the products on the surface, from the layer and the gas apart", "eV": {"r²SCAN+rVV10": -1.56, "optB88-vdW": -1.5, "rev-vdW-DF2": -1.19}, "agreement": "The slab's 3 methods with dispersion agree on the sign, and span 0.37 eV, or 24% of r²SCAN+rVV10's value."}], "states": [{"state": "the reaction's top", "energy_eV": -0.79, "lengths_Å": {"Hf143–N145": 3.09, "Hf143–Ru92": 3.36, "N145–Ru96": 2.09}, "height_of_its_Hf_above_the_undisturbed_layer's_highest_heavy_atom_Å": -0.1, "bonded_neighbours_Å": {"Ru92": "N106 2.14, 9 Ru at 2.65 to 2.77, Hf143 3.36", "Ru96": "N145 2.09, 9 Ru at 2.61 to 2.74", "Hf143": "N154 2.06, N172 2.06, N163 2.08, N106 2.20, C164 2.84, Ru92 3.36", "N145": "C144 1.46, C146 1.46, Ru96 2.09"}, "bader_charges_e": {"Ru92": 0.04, "Ru96": 0.17, "Hf143": 2.4, "N145": -1.1}, "work_function_eV": 3.48, "dipole_e_Å": 1.43}, {"state": "the products on the surface", "energy_eV": -1.56, "lengths_Å": {"Hf143–N145": 5.05, "Hf143–Ru92": 4.05, "N145–Ru96": 2.14}, "height_of_its_Hf_above_the_undisturbed_layer's_highest_heavy_atom_Å": 0.4, "bonded_neighbours_Å": {"Ru92": "N106 2.14, 9 Ru at 2.62 to 2.79", "Ru96": "N145 2.14, 9 Ru at 2.58 to 2.74", "Hf143": "N163 2.03, N154 2.04, N172 2.05, N107 2.21, N106 2.24", "N145": "C146 1.46, C144 1.47, Ru80 2.13, Ru96 2.14"}, "bader_charges_e": {"Ru92": 0.14, "Ru96": 0.17, "Hf143": 2.43, "N145": -1.05}, "work_function_eV": 3.38, "dipole_e_Å": 1.51}], "notes_on_the_results": {"doubts": ["Its saddle wasn't followed down to the reactants and the products."]}}, {"sort": "an attack at the inhibitor's own N–H", "equation": "[C₆H₄N₃]H* + Hf(NMe₂)₄ → [C₆H₄N₃]Hf(NMe₂)₃* + HNMe₂", "outcome": "DFT converged a saddle, which in the learned potential leads from the whole precursor to the products.", "values": [{"quantity": "energy of the saddle, from the layer and the gas apart", "eV": {"r²SCAN+rVV10": -0.93, "optB88-vdW": -0.82, "rev-vdW-DF2": -0.53}, "agreement": "The slab's 3 methods with dispersion agree on the sign, and span 0.40 eV, or 43% of r²SCAN+rVV10's value."}, {"quantity": "barrier, from the bound precursor to the saddle", "eV": {"r²SCAN+rVV10": 0.47, "optB88-vdW": 0.47, "rev-vdW-DF2": 0.45}, "agreement": "The slab's 3 methods with dispersion span 0.02 eV, or 4% of r²SCAN+rVV10's value."}, {"quantity": "reaction energy with all the products on the surface, from the layer and the gas apart", "eV": {"r²SCAN+rVV10": -1.6, "optB88-vdW": -1.47, "rev-vdW-DF2": -1.14}, "agreement": "The slab's 3 methods with dispersion agree on the sign, and span 0.46 eV, or 29% of r²SCAN+rVV10's value."}, {"quantity": "reaction energy with its last product in the gas, from the layer and the gas apart", "eV": {"r²SCAN+rVV10": -1.3, "optB88-vdW": -1.19, "rev-vdW-DF2": -0.97}, "agreement": "The slab's 3 methods with dispersion agree on the sign, and span 0.33 eV, or 25% of r²SCAN+rVV10's value."}], "states": [{"state": "the reaction's top", "energy_eV": -0.93, "lengths_Å": {"H113–N145": 1.22, "Hf143–N105": 3.5, "N105–H113": 1.37, "Hf143–N145": 2.2}, "height_of_its_Hf_above_the_undisturbed_layer's_highest_heavy_atom_Å": 0.1, "bonded_neighbours_Å": {"N105": "C104 1.41, Ru77 2.06, Ru97 2.13", "H113": "N145 1.22", "Hf143": "N172 2.05, N163 2.10, N145 2.20, N106 2.24, N154 2.24, C153 2.71", "N145": "H113 1.22, C144 1.47, C146 1.48, Hf143 2.20"}, "bader_charges_e": {"N105": -1.09, "H113": 0.47, "Hf143": 2.47, "N145": -1.21}, "work_function_eV": 3.24, "dipole_e_Å": 1.63}, {"state": "the products on the surface", "energy_eV": -1.6, "lengths_Å": {"H113–N145": 1.01, "Hf143–N105": 2.26, "N105–H113": 2.41, "Hf143–N145": 2.6}, "height_of_its_Hf_above_the_undisturbed_layer's_highest_heavy_atom_Å": -0.3, "bonded_neighbours_Å": {"N105": "C104 1.42, Ru97 2.15, Ru77 2.16, Hf143 2.26", "H113": "N145 1.01", "Hf143": "N163 2.06, N172 2.08, N105 2.26, N106 2.27, N154 2.35, N145 2.60, C162 2.76, Ru97 3.11", "N145": "H113 1.01, C144 1.47, C146 1.48, Hf143 2.60"}, "bader_charges_e": {"N105": -1.19, "H113": 0.37, "Hf143": 2.46, "N145": -1.08}, "work_function_eV": 3.37, "dipole_e_Å": 1.52}, {"state": "the surface without what leaves", "energy_eV": -1.3, "lengths_Å": {"Hf143–N105": 2.16}, "height_of_its_Hf_above_the_undisturbed_layer's_highest_heavy_atom_Å": -0.5, "bonded_neighbours_Å": {"N105": "C104 1.41, Ru77 2.16, Ru97 2.18, Hf143 2.16", "Hf143": "N163 2.04, N172 2.06, N105 2.16, N154 2.22, N106 2.27, C162 2.79, Ru97 2.94"}, "bader_charges_e": {"N105": -1.2, "Hf143": 2.4}, "work_function_eV": 3.68, "dipole_e_Å": 1.25}], "notes_on_the_results": {"doubts": ["Its own way in had a hump, which isn't counted, since in the learned potential another pose gets to the face more easily. No path between the two was searched."]}}], "rates": {"celsius": [150, 250, 350], "gas_pressure_Pa": 10, "log10_collisions_with_a_site_per_second": [4.1, 4.1, 4.0], "the_whole_molecule": {"vibrations": "estimated", "entropy_of_adsorption_J_per_mol_K_at_250_C_and_1_bar": -311, "desorption": {"log10_prefactor_per_second_at_250_C": 24.1, "arrhenius_activation_energy_eV_at_250_C": {"r²SCAN+rVV10": 1.4, "optB88-vdW": 1.3}, "log10_rate_constant_per_second": {"r²SCAN+rVV10": [7.4, 10.6, 12.8], "rev-vdW-DF2": [12.5, "at once", "at once"], "optB88-vdW": [8.6, 11.6, "at once"], "spread": [5.1, null, null]}}, "log10_share_of_sites_taken_if_it_did_not_react": {"r²SCAN+rVV10": [-3.3, -6.5, -8.7], "rev-vdW-DF2": [-8.3, -10.6, -12.2], "optB88-vdW": [-4.5, -7.5, -9.6], "spread": [5.0, 4.1, 3.5]}}, "reactions": [{"equation": "Hf(NMe₂)₄ → C₈H₂₃HfN₄* + H*, by C–H scission", "note": "By r²SCAN+rVV10 at 150 °C its H could return within a second, so its rate holds only if that H is carried off.", "vibrations": "estimated", "over_its_transition_state_from_the_bound_molecule": {"log10_prefactor_per_second_at_250_C": 16.4, "arrhenius_activation_energy_eV_at_250_C": {"r²SCAN+rVV10": 0.76, "rev-vdW-DF2": 0.6, "optB88-vdW": 0.7}, "log10_rate_constant_per_second": {"r²SCAN+rVV10": [7.4, 9.1, 10.3], "rev-vdW-DF2": [9.3, 10.6, 11.6], "optB88-vdW": [8.1, 9.7, 10.8], "spread": [1.9, 1.5, 1.3]}}, "log10_reverse_rate_constant_per_second": {"r²SCAN+rVV10": [5.1, 6.7, 7.8], "rev-vdW-DF2": [6.7, 8.0, 8.9], "optB88-vdW": [7.6, 8.7, 9.5], "spread": [2.5, 2.0, 1.7]}, "log10_chance_that_a_colliding_molecule_reacts_before_it_leaves": {"r²SCAN+rVV10": [-0.3, -1.5, -2.5], "rev-vdW-DF2": [-3.2, -4.1, -4.7], "optB88-vdW": [-0.7, -2.0, -2.9], "spread": [2.9, 2.6, 2.2]}, "log10_rate_per_site_per_second_if_it_were_the_only_reaction": {"r²SCAN+rVV10": [3.8, 2.6, 1.6], "rev-vdW-DF2": [0.9, 0.0, -0.6], "optB88-vdW": [3.5, 2.1, 1.2], "spread": [2.9, 2.6, 2.2]}}, {"equation": "Hf(NMe₂)₄ → Hf(NMe₂)₃* + NMe₂*", "note": "By r²SCAN+rVV10 at 150 °C its product mostly falls back, so its rate rests on the assumed further step, and would be higher if that is quicker.", "vibrations": "estimated", "over_its_transition_state_from_the_bound_molecule": {"log10_prefactor_per_second_at_250_C": 13.1, "log10_rate_constant_per_second": {"r²SCAN+rVV10": [5.5, 7.0, 7.9], "rev-vdW-DF2": [6.3, 7.6, 8.5], "optB88-vdW": [6.4, 7.7, 8.6], "spread": [0.9, 0.7, 0.7]}}, "log10_rate_per_site_per_second_if_it_were_the_only_reaction": {"r²SCAN+rVV10": [0.3, -3.4, -5.9], "rev-vdW-DF2": [-4.1, -6.9, -8.9], "optB88-vdW": [-0.4, -4.0, -6.4], "spread": [4.4, 3.5, 3.0]}}, {"equation": "[C₆H₄N₃]H* + Hf(NMe₂)₄ → [C₆H₄N₃]Hf(NMe₂)₃* + HNMe₂, where the inhibitor's group is in square brackets", "vibrations": "estimated", "over_its_transition_state_from_the_bound_molecule": {"log10_prefactor_per_second_at_250_C": 12.8, "log10_rate_constant_per_second": {"r²SCAN+rVV10": [7.3, 8.4, 9.1], "rev-vdW-DF2": [7.6, 8.6, 9.2], "optB88-vdW": [7.3, 8.3, 9.0], "spread": [0.3, 0.3, 0.2]}}, "log10_rate_per_site_per_second_if_it_were_the_only_reaction": {"r²SCAN+rVV10": [3.8, 1.8, 0.4], "rev-vdW-DF2": [-0.8, -2.1, -2.9], "optB88-vdW": [2.7, 0.8, -0.5], "spread": [4.6, 3.9, 3.3]}}]}}, "on_the_layer_with_one_molecule_missing": {"the_layer_alone": {"room_above_the_roomiest_site_Å": 4.6, "work_function_eV": 4.04, "dipole_e_Å": 0.96}, "binding": {"value": {"quantity": "adsorption energy of the whole precursor, which is negative where it binds", "eV": {"r²SCAN+rVV10": -2.61, "optB88-vdW": -2.08, "rev-vdW-DF2": -1.96}, "agreement": "The slab's 3 methods with dispersion agree on the sign, and span 0.65 eV, or 25% of r²SCAN+rVV10's value."}, "held_by": "bonding of its N to the face's Ru and bonding of its Hf to the face's Ru", "shortest_distances_Å": {"its Hf to the face's Ru": 3.11, "its N to the face's Ru": 2.19}, "height_of_its_Hf_above_the_undisturbed_layer's_highest_heavy_atom_Å": 0.6, "bader_charge_of_the_bound_molecule_e": 0.1}, "reactions": [{"sort": "scission of one of its C–H bonds", "equation": "Hf(NMe₂)₄ → C₈H₂₃HfN₄* + H*, by C–H scission", "outcome": "DFT converged a saddle, which in the learned potential leads from the whole precursor to the products. On the way in between the inhibitors, the potential found no hump that lay above both its own top of the reaction and a level 1.1 eV under the gas.", "values": [{"quantity": "energy of the saddle, from the layer and the gas apart", "eV": {"r²SCAN+rVV10": -2.22, "optB88-vdW": -1.62, "rev-vdW-DF2": -1.61}, "agreement": "The slab's 3 methods with dispersion agree on the sign, and span 0.61 eV, or 27% of r²SCAN+rVV10's value."}, {"quantity": "barrier, from the bound precursor to the saddle", "eV": {"r²SCAN+rVV10": 0.39, "optB88-vdW": 0.46, "rev-vdW-DF2": 0.35}, "agreement": "The slab's 3 methods with dispersion span 0.11 eV, or 28% of r²SCAN+rVV10's value."}, {"quantity": "that top less the same reaction's on the clean face, each from its own reactants apart, in its own cell and at its own best site, which needn't be the same one", "eV": {"r²SCAN+rVV10": 1.35, "optB88-vdW": 1.1, "rev-vdW-DF2": 1.23}, "agreement": "The slab's 3 methods with dispersion agree on the sign, and span 0.25 eV, or 19% of r²SCAN+rVV10's value."}, {"quantity": "reaction energy with all the products on the surface, from the layer and the gas apart", "eV": {"r²SCAN+rVV10": -3.06, "optB88-vdW": -2.33, "rev-vdW-DF2": -2.35}, "agreement": "The slab's 3 methods with dispersion agree on the sign, and span 0.73 eV, or 24% of r²SCAN+rVV10's value."}], "states": [{"state": "the reaction's top", "energy_eV": -2.22, "lengths_Å": {"C132–H136": 1.5, "H136–Ru100": 1.71, "C132–Ru100": 2.31}, "height_of_its_Hf_above_the_undisturbed_layer's_highest_heavy_atom_Å": 0.5, "bonded_neighbours_Å": {"Ru100": "H136 1.71, C132 2.31, 9 Ru at 2.60 to 2.76", "C132": "H137 1.09, H138 1.10, N131 1.43, Ru100 2.31", "H136": "Ru100 1.71"}, "bader_charges_e": {"Ru100": 0.06, "C132": 0.23, "H136": -0.06}, "work_function_eV": 3.51, "dipole_e_Å": 1.4}, {"state": "the products on the surface", "energy_eV": -3.06, "lengths_Å": {"C132–H136": 2.78, "H136–Ru100": 1.8, "C132–Ru100": 2.14}, "height_of_its_Hf_above_the_undisturbed_layer's_highest_heavy_atom_Å": 0.5, "bonded_neighbours_Å": {"Ru100": "H136 1.80, C132 2.14, 9 Ru at 2.57 to 2.81", "C132": "H138 1.10, H137 1.13, N131 1.45, Ru100 2.14, Ru79 2.53", "H136": "Ru100 1.80, Ru95 1.87, Ru91 1.92"}, "bader_charges_e": {"Ru100": 0.16, "C132": 0.14, "H136": -0.27}, "work_function_eV": 3.51, "dipole_e_Å": 1.4}], "positions_Å": {"the reaction's top": "Ru80 -5.44 12.43 12.44; Ru84 -4.01 14.83 12.45; Ru85 -6.68 14.76 12.46; Ru100 -4.06 10.14 12.35; Hf129 -5.27 13.89 15.08; C130 -6.68 11.36 15.18; N131 -5.40 11.78 14.57; C132 -4.48 10.68 14.56; H133 -6.52 11.07 16.22; H134 -7.13 10.50 14.64; H135 -7.41 12.17 15.13; H136 -5.03 9.61 13.65; H137 -3.44 10.98 14.61; H138 -4.68 9.96 15.36; C139 -4.32 14.35 17.97; N140 -4.44 13.34 16.93; C141 -3.68 12.18 17.35; H142 -4.71 13.98 18.93; H143 -4.85 15.26 17.71; H144 -3.26 14.61 18.15; H145 -3.79 11.35 16.66; H146 -2.60 12.40 17.44; H147 -4.01 11.84 18.35; C148 -7.49 14.37 17.14; N149 -6.67 14.96 16.10; C150 -6.84 16.39 16.08; H151 -7.27 13.31 17.26; H152 -7.30 14.85 18.12; H153 -8.56 14.49 16.91; H154 -6.39 16.84 15.19; H155 -6.39 16.86 16.98; H156 -7.90 16.67 16.08; C157 -2.41 14.30 15.01; N158 -3.57 15.07 14.60; C159 -3.40 16.46 15.02; H160 -2.59 13.22 14.87; H161 -2.15 14.48 16.06; H162 -1.52 14.53 14.38; H163 -4.29 17.06 14.81; H164 -2.54 16.94 14.49; H165 -3.17 16.52 16.09"}}], "not_searched": ["No further reaction was searched, since in the learned potential the precursor reacts freely with the face itself."], "rates": {"celsius": [150, 250, 350], "gas_pressure_Pa": 10, "log10_collisions_with_a_site_per_second": [4.1, 4.1, 4.0], "the_whole_molecule": {"vibrations": "estimated", "entropy_of_adsorption_J_per_mol_K_at_250_C_and_1_bar": -315, "desorption": {"log10_prefactor_per_second_at_250_C": 24.3, "arrhenius_activation_energy_eV_at_250_C": {"r²SCAN+rVV10": 2.57, "rev-vdW-DF2": 1.92, "optB88-vdW": 2.04}, "log10_rate_constant_per_second": {"r²SCAN+rVV10": [-6.3, -0.5, 3.5], "rev-vdW-DF2": [1.4, 5.8, 8.7], "optB88-vdW": [0.0, 4.6, 7.8], "spread": [7.7, 6.3, 5.2]}}, "log10_share_of_sites_taken_if_it_did_not_react": {"r²SCAN+rVV10": [0.0, 0.0, -0.1], "rev-vdW-DF2": [0.0, -1.7, -4.7], "optB88-vdW": [0.0, -0.7, -3.7], "spread": [0.0, 1.7, 4.6]}}, "reactions": [{"equation": "Hf(NMe₂)₄ → C₈H₂₃HfN₄* + H*, by C–H scission", "vibrations": "estimated", "over_its_transition_state_from_the_bound_molecule": {"log10_prefactor_per_second_at_250_C": 13.3, "arrhenius_activation_energy_eV_at_250_C": {"r²SCAN+rVV10": 0.34, "rev-vdW-DF2": 0.31, "optB88-vdW": 0.41}, "log10_rate_constant_per_second": {"r²SCAN+rVV10": [9.2, 10.0, 10.5], "rev-vdW-DF2": [9.6, 10.3, 10.8], "optB88-vdW": [8.4, 9.3, 9.9], "spread": [1.2, 1.0, 0.9]}}, "log10_reverse_rate_constant_per_second": {"r²SCAN+rVV10": [2.8, 4.8, 6.2], "rev-vdW-DF2": [3.9, 5.6, 6.9], "optB88-vdW": [4.3, 6.0, 7.2], "spread": [1.5, 1.2, 1.0]}, "log10_chance_that_a_colliding_molecule_reacts_before_it_leaves": {"r²SCAN+rVV10": [0.0, 0.0, 0.0], "rev-vdW-DF2": [0.0, 0.0, 0.0], "optB88-vdW": [0.0, 0.0, 0.0], "spread": [0.0, 0.0, 0.0]}, "log10_rate_per_site_per_second": {"r²SCAN+rVV10": [4.1, 4.1, 4.0], "rev-vdW-DF2": [4.1, 4.1, 4.0], "optB88-vdW": [4.1, 4.1, 4.0], "spread": [0.0, 0.0, 0.0]}}]}}, "run_times": ["annealing of the layer with the learned potential PET-MAD and D3(BJ), 2 runs (128 to 142 atoms): 320 to 391 s each on 16 vCPUs (AMD EPYC).", "search for the precursor's poses on the layer with the learned potential PET-MAD and D3(BJ), 2 runs (165 to 179 atoms): 873 to 1,094 s each on 16 vCPUs (AMD EPYC, Intel Xeon).", "search for the precursor's reaction in the layer with the learned potential PET-MAD and D3(BJ), 4 runs (165 to 179 atoms): 1,958 to 5,062 s each on 16 vCPUs (AMD EPYC).", "r²SCAN+rVV10 relaxation of a molecule in the DFT code, with the learned potential PET-MAD choosing the steps (37 atoms): 169 s on 16 vCPUs (AMD EPYC).", "r²SCAN+rVV10 single point of a molecule in the DFT code, with a search for lower electronic states (37 atoms): 47 s on 16 vCPUs (AMD EPYC).", "r²SCAN+rVV10 relaxation, with the learned potential PET-MAD choosing the steps, 14 runs (128 to 179 atoms): 68 to 1,592 s each on 16 vCPUs (AMD EPYC, Intel Xeon).", "anneals by molecular dynamics, and relaxations with a learned potential, and not DFT, 9 runs (165 to 179 atoms): 161 to 275 s each on one shared H100.", "r²SCAN+rVV10 single point, with a search for lower electronic states, 13 runs (128 to 179 atoms): 1,542 to 6,256 s each on 16 vCPUs (AMD EPYC, Intel Xeon).", "r²SCAN+rVV10 search for a saddle in the DFT code, with the learned potential PET-MAD choosing the steps, 6 runs (165 to 179 atoms): 438 to 2,548 s each on 16 vCPUs (AMD EPYC, Intel Xeon).", "r²SCAN+rVV10 relaxation of a molecule in the DFT code, with the learned potential PET-MAD choosing the steps (10 atoms): 28 s on 8 vCPUs (AMD EPYC).", "r²SCAN+rVV10 single point of a molecule in the DFT code, with a search for lower electronic states (10 atoms): 24 s on 8 vCPUs (AMD EPYC).", "rev-vdW-DF2 single point, with a search for lower electronic states, 13 runs (128 to 179 atoms): 663 to 3,142 s each on 16 vCPUs (AMD EPYC, Intel Xeon).", "optB88-vdW single point, with a search for lower electronic states, 13 runs (128 to 179 atoms): 675 to 2,834 s each on 16 vCPUs (AMD EPYC, Intel Xeon).", "rev-vdW-DF2 single point of a molecule in the DFT code, with a search for lower electronic states (37 atoms): 23 s on 16 vCPUs (AMD EPYC).", "optB88-vdW single point of a molecule in the DFT code, with a search for lower electronic states (37 atoms): 24 s on 16 vCPUs (AMD EPYC).", "rev-vdW-DF2 single point of a molecule in the DFT code, with a search for lower electronic states (10 atoms): 25 s on 8 vCPUs (Intel Xeon).", "optB88-vdW single point of a molecule in the DFT code, with a search for lower electronic states (10 atoms): 25 s on 8 vCPUs (Intel Xeon)."]}